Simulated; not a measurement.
{"formula": "GaTe", "space_group": "C2/m", "property": "the electronic and static permittivities, Born charges and optical vibrations at Γ", "method": {"name": "the dielectric response, starting from the crystal as relaxed in BLYP", "program": "our DFT code", "run_in": "BLYP", "as_run": ["Our DFT code calculated the response to a field and the vibrations at Γ by perturbation theory in BLYP, for the relaxed crystal. The k-mesh may be coarse for the vibrations. It wasn't refined further, since a small error in their forces would change the static permittivity by under 4%."], "by_quantity": ["birefringence: BLYP, of the electrons alone, at long wavelengths; in size", "refractive index: BLYP, of the electrons alone, at long wavelengths"], "in_general": "Perturbation theory gives the electronic permittivity and, except in most magnets, the Born charges. Where it can't take the ground state's functional, another stands in. Harmonic vibrations give the ions' part. Against measurements, r²SCAN's electronic permittivity was typically 5% off (HSE06's 2%), at worst 31% high or 66% low, and the top frequency 3%. Across 120 crystals, r²SCAN's static permittivity was typically 4% off below 20, and 21% above. Our DFT code gives the electrons' response and force constants. A repeat uses VASP. Our own scripts take slopes where runs give only forces or Berry phases, impose symmetry and sum rules, find the modes, and apply Gonze and Lee's formulas.", "caveats": ["In our tests r²SCAN's ε∞ was 7% above measurement in GaAs, but 29% in Cu₂O, whose band edge has d states."]}, "notes": ["Our DFT code calculated the response to a field and the vibrations at Γ by perturbation theory in BLYP, for the relaxed crystal. The k-mesh may be coarse for the vibrations. It wasn't refined further, since a small error in their forces would change the static permittivity by under 4%."], "caution": "Some of these results are doubtful; see the notes after them.", "structure": {"cell": {"a": 28.088, "b": 4.263, "c": 15.289, "beta": 130.51}, "sites": [["Ga", "4i", 0.0572, 0, 0.089], ["Ga", "4i", 0.2851, 0, 0.6738], ["Ga", "4i", 0.3467, 0, 0.6082], ["Te", "4i", 0.0714, 0, 0.2875], ["Te", "4i", 0.2925, 0, 0.3809], ["Te", "4i", 0.3786, 0, 0.9082]], "relaxed_in": "BLYP", "starting_structure": "a measured one from the Crystallography Open Database"}, "values": {"electronic_permittivity": 4.93, "static_permittivity": 6.8, "refractive_index": 2.221, "birefringence": 1.094, "lowest_optical_vibration_at_Γ_in_cm⁻¹": 37, "highest_vibration_at_Γ_without_the_longitudinal_shift_in_cm⁻¹": 252, "highest_vibration_at_Γ_with_the_longitudinal_shift_in_cm⁻¹": 252}, "notes_on_the_results": {"notes": ["Electronic permittivity ε∞, with the ions held: 6.39 along b, and from 2.06 to 6.36 in the plane of a and c, with a mean of 4.93. Well below the gap and above the vibrations, the mean gives a refractive index of 2.221, and the birefringence is 1.094. Light that passes straight through the layers has indices of 2.521 and 2.528, which differ by 0.007. In BLYP, whose gaps are usually too narrow, the least direct gap is only 1.28 eV, so the index and the figures that follow from it may be too large. In our tests r²SCAN's ε∞ was 7% above measurement in GaAs, but 29% in Cu₂O, whose band edge has d states.", "Born charges in e, as means over directions: Ga1 +1.72 (principal values +0.24, +2.33 and +2.58), Ga2 +1.67 (principal values +0.21, +2.29 and +2.51), Ga3 +1.63 (principal values +0.23, +2.31 and +2.35), Te1 −1.62 (principal values −2.40, −2.26 and −0.20), Te2 −1.64 (principal values −2.45, −2.20 and −0.26), Te3 −1.76 (principal values −2.75, −2.33 and −0.20).", "Static permittivity, with the ions free and the cell held: 8.81 along b, and from 2.08 to 9.40 in the plane of a and c, with a mean of 6.76. For a field straight across the layers it is 2.08. Of the 1.83 that the ions add to the mean, 0.76 comes from the vibration at 150 cm⁻¹ (kinetic energy 65% Ga and 35% Te), 0.53 from that at 120 cm⁻¹ (55% Ga and 45% Te) and 0.19 from that at 175 cm⁻¹ (72% Ga and 28% Te). The polar vibrations' mean frequency, weighted by what each adds and taken over inverse squares, is 137 cm⁻¹. That leaves out those under 97 cm⁻¹, which together add only 0.05.", "Optical vibrations at Γ, without the longitudinal shift, run from 37 to 252 cm⁻¹, and number 33. The lowest one's kinetic energy is 67% Te and 33% Ga, and the highest one's 93% Ga. With the field that a long polar wave brings, the polar vibrations reach 245 cm⁻¹ at most, so the highest frequency is still the 252 of one that isn't polar."], "on_the_method": {"caveats": ["In BLYP, whose gaps are usually too narrow, the least direct gap is only 1.28 eV, so the index and the figures that follow from it may be too large.", "Its layers, chains or molecules are all but unbound in this functional, so its volume probably depends on where the relaxation stopped."]}}, "run_times": {"this_calculation": ["Our DFT code, BLYP DFPT Γ-point phonons, permittivity and Born charges with their ground state (12 atoms, 40 k-points, 384-point k-mesh for the field's response in a reduced basis): 44 min on 16 vCPUs (Intel Xeon)."]}}